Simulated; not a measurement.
{"formula": "KCl", "space_group": "Fm-3m", "property": "the thermal expansion, the Grüneisen parameter, and the volume and bulk modulus when warm", "method": {"name": "quasi-harmonic phonons, starting from the crystal as relaxed in r²SCAN+rVV10", "program": "The DFT code; the learned potential PET-OMAD; the learned potential PET-MAD; the learned potential PET-OMat", "settings": {"functional": "r2SCAN", "axes": false}, "run_in": "r²SCAN+rVV10", "by_quantity": ["bulk modulus: r²SCAN+rVV10, Reuss's bound at 300 K", "Grüneisen parameter, linear thermal expansion: r²SCAN+rVV10, quasi-harmonic to first order, at 300 K", "heat capacity: r²SCAN+rVV10, quasi-harmonic to first order, at constant pressure, with the electrons' part, if any, at 300 K"], "in_general": "Phonons at a few wavevectors are calculated with the crystal pulled and pushed, after relaxing it in the chosen functional. Grüneisen's relation gives the expansion, at the volume of 0 K. Further anharmonicity and magnetic disorder are left out. For 50 simple crystals at 300 K, PBEsol and r²SCAN were typically 5–10% off measurement, and one time in ten a quarter off (Adachi, 2009; Corruccini and Gniewek, 1961; others). The DFT code gives the forces and stresses. Our own scripts take the compliance and the phonons by finite differences, and sum over the modes. Learned potentials, on structures that they relaxed, usually guide the choice of wavevectors and swelling.", "caveats": ["Learned potentials only chose its wavevectors and screened its stability.", "Here the full approximation takes each frequency as a straight line in the strain. In our test on seven cubic crystals, a fifth to a third of its rise over the first-order value came from that simplification.", "This first-order formula was chosen here over the full quasi-harmonic one because it matched measured expansions better, and this crystal may have been among those compared."]}, "caution": "Some of these results are doubtful; see the notes after them.", "values": {"mean_linear_thermal_expansion_at_300_K_by_r²SCAN+rVV10_in_10⁻⁶/K": 32.7, "mean_linear_thermal_expansion_from_300_to_1000_K_by_r²SCAN+rVV10_in_10⁻⁶/K": null, "mean_Grüneisen_parameter_at_300_K_by_r²SCAN+rVV10": 1.51, "thermal_pressure_coefficient_at_300_K_by_r²SCAN+rVV10_in_MPa/K": 1.98, "Reuss_bulk_modulus_at_300_K_by_r²SCAN+rVV10_in_GPa": "18.3 (and 21.0 at 0 K without vibrations)", "heat_capacity_at_constant_pressure_at_300_K_by_r²SCAN+rVV10_in_J/(K·mol_of_atoms)": 25.3, "volume_at_300_K_with_vibrations_by_r²SCAN+rVV10_in_Å³_per_atom": "31.25 (and 30.29 without them)", "mean_linear_thermal_expansion_at_300_K_in_the_full_quasi-harmonic_approximation_by_r²SCAN+rVV10_in_10⁻⁶/K": null, "share_of_the_positive_part_of_the_expansion_at_300_K_that_modes_with_a_negative_Grüneisen_parameter_cancel_by_r²SCAN+rVV10_in_%": 0}, "structure": {"cell": {"a": 6.234}, "sites": [["K", "4a", 0, 0, 0], ["Cl", "4b", 0.5, 0.5, 0.5]], "relaxed_in": "r²SCAN+rVV10", "starting_structure": "a measured one from the Crystallography Open Database"}, "notes_on_the_results": {"notes": ["Thermal expansion, quasi-harmonic to first order, in the DFT code with r²SCAN+rVV10. The phonons are frozen waves at 6 special wavevectors, in supercells of up to 12 atoms, with the crystal pulled and pushed by up to 0.8%. As a check, a set that samples the zone more coarsely (5 special wavevectors, in supercells of up to 8 atoms) gives a mean coefficient of 31.4 × 10⁻⁶/K and a mean Grüneisen parameter of 1.44. Both sets were chosen by the learned potentials PET-OMAD and PET-MAD, which give 40.2 and 35.0 × 10⁻⁶/K for the mean coefficient, on structures that the potentials relaxed and DFT didn't.", "At 300 K the mean linear coefficient is 32.7 × 10⁻⁶/K. The mean coefficient is 25.0 at 100 K, 31.3 at 200 K, 33.2 at 400 K and 33.5 at 500 K. By 700 K its mean length has changed by over 1.7%, beyond which this first-order theory isn't trusted. At face value, and if the crystal stays solid, it gives 33.7 at 700 K, 33.8 at 1000 K, 33.8 at 1300 K and an average of 33.5 from 300 to 1000 K, which isn't counted as a result. The modes and the stiffness are kept as at 0 K, so a real crystal's coefficient usually rises further when hot.", "At 300 K the coefficient is the mean Grüneisen parameter, 1.51, times the heat capacity, 1.31 J/(K cm³), over three times the bulk modulus, 20.1 GPa by Reuss's bound, all at the volume that zero-point motion gives at 0 K. The first two multiply to the thermal pressure coefficient, by which the pressure rises at fixed volume: 1.98 MPa/K. The full quasi-harmonic approximation, which lets the crystal soften as it swells, gives 40.8 × 10⁻⁶/K, which differs by over 15%, and so isn't counted as a result. In our test on alkali halides it was, in PBEsol, 30 to 60% above measurement, and in r²SCAN 10 to 25%, while the first-order value was within 10% in both. Here the full approximation takes each frequency as a straight line in the strain. In our test on seven cubic crystals, a fifth to a third of its rise over the first-order value came from that simplification.", "The lowest third of the modes, at 76 cm⁻¹ on average and with 59% of their kinetic energy on K, have a Grüneisen parameter of 0.77, and add 5.7 × 10⁻⁶/K to the mean coefficient. For the middle third (127 cm⁻¹, 57% on Cl) those are 1.74 and 12.6, and for the highest (160 cm⁻¹, 52% on Cl) 2.03 and 14.4. In the coarser set of wavevectors the parameters differ from these by up to 0.22, and the frequencies by up to 1%. No mode at these wavevectors has a negative Grüneisen parameter.", "Zero-point motion changes the static crystal's volume by +0.96%, and warming to 300 K by a further +2.21%, which makes 31.25 Å³ per atom. That takes the bulk modulus from the static crystal's 21.0 GPa to 18.3. The heat capacity at 300 K is 24.2 J/(K·mol of atoms) at constant volume, and 25.3 at constant pressure.", "The calculated modes' frequencies follow, in cm⁻¹ at the volume of 0 K, with each one's Grüneisen parameter under an even pressure in brackets. At q = (1/6, 1/6, 1/6), which stands for 7.4% of the zone: 2 × 44 (2.03), 57 (1.36), 2 × 148 (2.24), 209 (1.23). At L, which stands for 3.7% of the zone: 2 × 109 (2.15), 2 × 118 (2.11), 153 (1.31), 160 (1.25). At q = (1/2, 1/6, 1/6), which stands for 22.2% of the zone: 57 (0.73), 66 (0.77), 119 (2.27), 139 (1.94), 150 (2.31), 180 (1.28). At q = (1/2, 1/2, 1/6), which stands for 22.2% of the zone: 78 (0.39), 109 (2.25), 118 (2.03), 133 (1.74), 145 (2.07), 168 (1.41). At q = (5/6, 1/6, 1/6), which stands for 22.2% of the zone: 67 (0.17), 80 (0.24), 111 (0.06), 151 (2.39), 156 (2.47), 157 (2.17). At q = (5/6, 1/2, 1/6), which stands for 22.2% of the zone: 91 (0.20), 91 (0.35), 126 (1.60), 129 (1.79), 156 (2.30), 156 (2.35). Here q is in the reciprocal axes of the conventional cell.", "In DFT the crystal is stable at the wavevectors that were calculated, near the volume that zero-point motion gives it, and hasn't been tested elsewhere. It is stable throughout the zone in the learned potentials PET-OMAD, PET-MAD and PET-OMat, on structures that the potentials relaxed and DFT didn't. Left out are defects, melting and other changes of phase, and any anharmonicity beyond the modes' shift with strain."], "on_the_method": {"caveats": ["The full quasi-harmonic approximation, which lets the crystal soften as it swells and here, as a simplification, takes each frequency as a straight line in the strain, gives 40.8 × 10⁻⁶/K, which differs by over 15%, and so isn't counted as a result. In our test on alkali halides it was, in PBEsol, 30 to 60% above measurement, and in r²SCAN 10 to 25%, while the first-order value was within 10% in both."]}}, "run_times": {"this_calculation": ["The learned potential PET-OMAD, relaxation, and quasi-harmonic phonons in supercells (2-atom unit cell): 24 s on 4 vCPUs (AMD EPYC).", "The learned potential PET-MAD, relaxation, and quasi-harmonic phonons in supercells (2-atom unit cell): 26 s on 4 vCPUs (AMD EPYC).", "The learned potential PET-OMat, relaxation, and quasi-harmonic phonons in supercells (2-atom unit cell): 23 s on 4 vCPUs (AMD EPYC).", "r²SCAN+rVV10 single point, 38 runs: from 5 s (2 atoms, 7×7×7 k-mesh) to 6.9 min (12 atoms, 30 k-points) on 4 vCPUs (Intel Xeon), summing to 2.0 h.", "Together these used 8.0 vCPU-hours."]}}